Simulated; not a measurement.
{"formula": "Sc2TiIn", "space_group": "Cmcm", "property": "electric field gradients and quadrupole couplings", "method": {"name": "r²SCAN", "program": "dft", "known_error": "In our tests on 74 crystals, none a known magnet or with a U, 83 quadrupole couplings lay typically 10% from the measured ones, but small ones can be far off, and in four salts with nearly degenerate d orbitals Fe's Mössbauer splittings were mostly 1.6 to 3 times too large."}, "notes": ["The gradients are for atoms at rest. Vzz is the tensor's principal value of largest size. A coupling is the size of eQVzz/h, for the isotope's tabulated quadrupole moment Q (Stone, IAEA, INDC(NDS)-0833, 2021).", "Spin–orbit coupling is left out, which can move the gradients at and beside In. In our tests it moved some heavy elements' by next to nothing, and Bi's in Bi₂Se₃ by over half.", "The gradients are those of the magnetic state, whose order, uneven filling of the orbitals or slight distortion can give a site a gradient or an asymmetry that the structure's symmetry forbids. Where it makes a site's atoms differ, the largest is given. An NQR line leaves out the hyperfine field of that order, which would split it.", "The remaining notes are on the crystal's structure and ground state.", "r²SCAN can give a metal moments that are too large, or that the real one lacks, and can choose the wrong order."], "caution": "Some of these results are doubtful; see the notes after them.", "values": {"sites": {"Sc": {"Vzz_1e21_V_per_m2": 0.74, "asymmetry": 0.6, "isotope": "45Sc", "quadrupole_coupling_size_MHz": 3.92, "highest_NQR_line_MHz": 0.808}, "Ti": {"Vzz_1e21_V_per_m2": 2.28, "asymmetry": 0.19, "isotope": "49Ti", "quadrupole_coupling_size_MHz": 13.6, "highest_NQR_line_MHz": 2.91}, "In": {"Vzz_1e21_V_per_m2": -0.8, "asymmetry": 0.69, "Vzz_axis": "along b", "isotope": "115In", "quadrupole_coupling_size_MHz": 15.0, "highest_NQR_line_MHz": 2.4}}}, "structure": {"cell": {"a": 6.617, "b": 10.444, "c": 5.049}, "sites": [["Sc", "8g", 0.2528, 0.1008, 0.25], ["Ti", "4c", 0, 0.8603, 0.25], ["In", "4c", 0, 0.3386, 0.25]], "relaxed_in": "r²SCAN", "starting_structure": "a calculated one from the Open Quantum Materials Database"}, "ground_state": {"method": "r²SCAN", "program": "dft", "energy_above_hull_meV_per_atom": 24, "magnetic_order": "antiferromagnetic"}, "notes_on_the_results": {"notes": ["By Löwdin's projections, In's p orbital along the axis of Vzz holds 1.02 electrons, and the two across it 1.04 each on average. These counts move charge from anions to cations, so they compare only between sites with like neighbours, and to about 0.03 electron. In our tests an imbalance of under 0.2 electron followed the gradient poorly.", "At Sc and Ti, a coarser mesh of k-points may change the gradient by up to a quarter, or by 0.04 × 10²¹ V/m² where it is small."]}, "run_times": {"this_property": ["r²SCAN single point with electric field gradients, 2 runs (16 atoms, spin-polarised): 33 s (240 k-points) and 56 s (560 k-points) on 16 vCPUs (AMD EPYC).", "r²SCAN single point (16 atoms, 256 k-points, spin-polarised): 45 s on 16 vCPUs (AMD EPYC).", "Together these used 36 vCPU-minutes."]}}